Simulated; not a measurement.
{"formula": "TlNi(SO4)2", "space_group": "C2/m", "property": "plasma frequency and Fermi velocity", "method": {"name": "r²SCAN+U (U = 2.4 eV on Ni)", "program": "The DFT code and BoltzTraP2 26.3.1", "known_error": "In our tests on 28 metals, its plasma frequencies missed the measured ones by 13% in the median and were mostly too high, most of all in the magnets Fe and FeSn, at 1.7 and 2.6 times the measured."}, "notes": ["BoltzTraP2 interpolated the bands from 914 irreducible k-points. The sums over the Fermi surface are at 300 K, without spin–orbit coupling. The plasma frequency is Drude's, unscreened. All electrons are taken to have one mean free path λ, which isn't calculated. Correlations that make electrons heavier are left out.", "These figures depend on the U, and this method can leave a real Mott insulator metallic.", "These are the figures of the magnetic order that is given, and can change much with that order.", "The remaining notes are on the crystal's structure and ground state.", "r²SCAN+U can choose the wrong magnetic order, or give one to a crystal that really has none."], "caution": "Some of these results are doubtful; see the notes after them.", "structure": {"cell": {"a": 8.205, "b": 5.13, "c": 8.086, "beta": 94.13}, "sites": [["Tl", "2a", 0, 0, 0], ["Ni", "2c", 0, 0, 0.5], ["S", "4i", 0.3742, 0, 0.6873], ["O", "4i", 0.2463, 0, 0.5531], ["O", "4i", 0.3171, 0, 0.8545], ["O", "8j", 0.0198, 0.2636, 0.3259]], "relaxed_in": "r²SCAN+U (U = 2.4 eV on Ni)", "starting_structure": "a calculated one from the Alexandria database"}, "values": {"plasma_frequency_eV": 0.31, "rms_fermi_velocity_1e5_m_per_s": 0.98, "resistivity_times_mean_free_path_1e-16_ohm_m2": 614, "lowest_plasma_frequency_eV": 0.18, "highest_plasma_frequency_eV": 0.44, "resistivity_times_mean_free_path_along_best_axis_1e-16_ohm_m2": 335, "resistivity_times_mean_free_path_along_worst_axis_1e-16_ohm_m2": null, "spin_polarisation_of_current_percent": 100}, "ground_state": {"method": "r²SCAN+U", "program": "dft", "energy_above_hull_meV_per_atom": 86, "magnetic_order": "ferromagnetic", "kind_of_order_is_decided_in_this_method": false}, "repeats": [{"of": "a sum over the Fermi surface", "report": ["It gave no result. The electrons settled in another state when the bands were calculated."], "run_times": {"this_calculation": ["r²SCAN+U single point, 3 runs (12 atoms, spin-polarised): from 10 s (36 k-points, light settings) to 18 s (48 k-points) on 4 vCPUs (Intel Xeon), summing to 43 s.", "r²SCAN+U single point, 2 runs (12 atoms, spin-polarised): 13 s (256 k-points) and 29 s (504 k-points) on 16 vCPUs (Intel Xeon).", "r²SCAN+U search for the lowest filling of the orbitals, 2 runs (12 atoms, 18 k-points, spin-polarised, light settings): 17 to 29 s each on 4 vCPUs (Intel Xeon)."]}}], "notes_on_the_results": {"notes": ["The plasma frequency is 0.44 eV at 15° from [10−1], 0.23 along b and 0.18 at 16° from [101], with a root mean square of 0.31.", "The resistivity times λ is 335 × 10⁻¹⁶ Ω m² at 19° from [10−1], 901 along b and 1300 at 20° from [101], with a harmonic mean of 614. A product of over 999 isn't given as a value, since it is only rough, and the k-mesh's noise can make it far too low.", "The mean plasma frequency is 0.31 eV for the majority spin and 0.01 eV for the minority spin, which add in squares. In these sums the two spins have 0.05 and 0.00 states per eV and atom. With one relaxation time, the current's spin polarisation is 100%, in favour of the majority spin.", "A plasma frequency under 0.2 eV may be mostly the k-mesh's noise.", "In this method it has few carriers, whose number rests on a slight overlap of the bands, so these figures are only rough.", "The remaining notes are on the crystal's structure and ground state.", "Started from a learned potential's guess instead, DFT relaxes the crystal into another form, with space group C2/m and 12.76 Å³ per atom, which is 31 meV per atom lower, and which the energy above the hull doesn't count.", "The magnetic order is undecided, since the lowest states are too close to rank with confidence.", "The crystal comes out as a metal with its U, which suits insulators: a U favours moments, and an order of charges or orbitals that would open a gap can be missed."]}, "run_times": {"this_property": ["r²SCAN+U single point with band energies, 6 runs (12 atoms, 576 k-points, spin-polarised): from 34 s (bands at 124 k-points) to 82 s (bands at 457 k-points) on 16 vCPUs (Intel Xeon), summing to 4.6 min.", "BoltzTraP2, band interpolation and Boltzmann transport, 3 runs (12 atoms, 8 bands): from 5 s (124 irreducible k-points) to 10 s (914 irreducible k-points) on 4 vCPUs (AMD EPYC), summing to 20 s.", "Together these used 74 vCPU-minutes."]}}